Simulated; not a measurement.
{"formula": "Ba3CuPtO6", "space_group": "C2/c", "property": "dielectric response", "method": {"name": "r²SCAN finite displacements for the vibrations and the Born charges, by forces and Berry phases, and HSE06 perturbation theory for the electronic permittivity, at 0 K, in its magnetic order", "program": "dft", "known_error": "In our tests of this method on magnetic insulators in which HSE06 gave a value, most of them with a U, the electronic permittivity was typically 5% from the measured one (12 crystals, whose mean errors reached 10%), and the static one typically 7% (15, many measured at room temperature, whose mean errors reached 21%)."}, "notes": ["Perturbation theory here doesn't take r²SCAN with spin, so the electronic permittivity is HSE06's, on the same structure.", "The indices and the reflectance, at normal incidence, hold well below the gap and above the vibrations, and the polarisability is by Clausius and Mossotti's relation. A single permittivity is a mean over directions, and the single index and the reflectance follow from the mean electronic permittivity. The principal indices are listed lowest first, and the birefringence is their spread.", "Tensors have x along a and y in the plane of a and b, and a Born tensor is that of the atom at its site's listed position, with a row for each direction of the field. An element's sites are numbered in the structure's order.", "The listed frequencies are harmonic, at Γ and transverse, with each degenerate set given once. Stability away from Γ wasn't calculated.", "The values leave out spin–orbit coupling.", "The remaining notes are on the crystal's structure and ground state.", "r²SCAN can choose the wrong magnetic order, or give one to a crystal that really has none."], "caution": "Some of these results are doubtful; see the notes after them.", "structure": {"cell": {"a": 9.676, "b": 10.235, "c": 6.987, "beta": 93.34}, "sites": [["Ba", "4e", 0, 0.1, 0.25], ["Ba", "8f", 0.1822, 0.4246, 0.3781], ["Cu", "4e", 0, 0.6967, 0.25], ["Pt", "4c", 0.25, 0.25, 0], ["O", "8f", 0.0586, 0.3301, 0.0255], ["O", "8f", 0.1495, 0.0791, 0.9257], ["O", "8f", 0.2041, 0.312, 0.7251]], "relaxed_in": "r²SCAN", "starting_structure": "a guess, made by putting other elements into another crystal's structure, and relaxing or resizing it with learned potentials"}, "values": {"static_permittivity": 12.7, "electronic_permittivity": 4.48, "ionic_permittivity": 8.25, "refractive_index": 2.12, "principal_refractive_indices": [2.047, 2.076, 2.223], "birefringence": 0.175, "reflectance_below_the_gap": 0.128, "electronic_polarisability_Å3_per_formula_unit": 22.1, "static_permittivity_tensor": [[12.8, 0, 0.5], [0, 12.9, 0], [0.5, 0, 12.5]], "electronic_permittivity_tensor": [[4.66, 0, 0.36], [0, 4.31, 0], [0.36, 0, 4.47]], "born_charges_e": [{"site": "Ba1", "mean": 2.93, "tensor": [[3.18, 0, -0.34], [0, 2.88, 0], [-0.33, 0, 2.72]]}, {"site": "Ba2", "mean": 2.88, "tensor": [[2.45, 0.14, -0.3], [0.34, 3.11, 0.37], [-0.29, 0.28, 3.09]]}, {"site": "Cu", "mean": 1.63, "tensor": [[2.48, 0, 0.93], [0, 0.45, 0], [0.92, 0, 1.96]]}, {"site": "Pt", "mean": 2.42, "tensor": [[2.68, -0.37, 0.89], [0, 2.46, -0.21], [0.92, -0.35, 2.12]]}, {"site": "O1", "mean": -2.05, "tensor": [[-2.64, 0.65, -0.09], [0.53, -1.53, -0.14], [-0.06, -0.04, -1.99]]}, {"site": "O2", "mean": -2.28, "tensor": [[-2.01, -0.5, -0.1], [-0.57, -2.92, -0.23], [-0.15, -0.35, -1.9]]}, {"site": "O3", "mean": -2.04, "tensor": [[-1.97, 0.3, -0.25], [0.03, -1.55, 0.48], [-0.26, 0.51, -2.6]]}], "infrared_active_frequencies_cm-1": [81, 82, 84, 105, 109, 115, 124, 128, 141, 143, 148, 156, 174, 185, 256, 281, 294, 324, 327, 332, 340, 358, 370, 373, 406, 438, 475, 477, 493, 501, 506, 531, 537], "permittivity_that_each_adds": [0.1, 0.1, 0.39, 0.95, 0.14, 0.0, 0.61, 0.84, 1.7, 0.1, 0.02, 0.27, 0.12, 0.01, 0.27, 0.02, 0.0, 0.23, 0.15, 0.05, 0.06, 0.06, 0.17, 0.0, 0.22, 0.51, 0.32, 0.16, 0.06, 0.14, 0.16, 0.23, 0.09], "other_optical_frequencies_cm-1": [82, 87, 89, 95, 99, 115, 127, 132, 133, 150, 157, 181, 195, 204, 232, 251, 273, 294, 316, 337, 360, 366, 427, 460, 539, 545, 553, 565, 578, 589], "highest_polar_longitudinal_frequency_cm-1": 599}, "ground_state": {"method": "r²SCAN", "program": "dft", "energy_above_hull_meV_per_atom": 0, "magnetic_order": "antiferromagnetic"}, "notes_on_the_results": {"notes": ["Of the 8.25 that the ions add to the mean permittivity, 1.70 comes from the vibration at 141 cm⁻¹ (kinetic energy 49% Ba and 34% Pt), 0.95 from that at 105 cm⁻¹ (58% Ba, 24% Pt and 10% Cu) and 0.84 from that at 128 cm⁻¹ (63% Ba and 22% Pt). The lowest vibration that adds 0.1 or more is at 81 cm⁻¹ (96% Ba), and adds 0.10. The polar vibrations' mean frequency, weighted by what each adds and taken over inverse squares, is 144 cm⁻¹.", "The lowest optical vibration's kinetic energy is 96% Ba, and the highest one's 100% O.", "Where the gap without exact exchange is narrow or closed, as it is here, HSE06's electronic permittivity can be far off.", "The structure's symmetry forbids piezoelectricity.", "For comparison, the crystal was relaxed again and calculated wholly in PBEsol, with a U of 7 eV on Cu. Its volume there is 2.7% smaller. Its gap on the k-mesh is then 0.80 eV. That gives a mean electronic permittivity of 5.76 and a static one of 14.3, with the lowest vibration at 82 cm⁻¹. That relaxation, and any run in PBEsol with phonons or Berry phases, count in this record's times, but not in its values.", "The remaining notes are on the crystal's structure and ground state.", "Without a U, the gap in r²SCAN of a compound with moments on an open d shell can be several times too narrow."]}, "run_times": {"this_property": ["r²SCAN finite-difference Γ-point phonons with their ground state (22 atoms, 75 k-points, spin-polarised): 29 min on 16 vCPUs (Intel Xeon).", "r²SCAN single point with Berry-phase polarisation, 34 runs (22 atoms, 6×6×6 k-mesh, spin-polarised): 29 s to 4.1 min each on 16 vCPUs, summing to 57 min.", "HSE06 single point (22 atoms, 30 k-points, spin-polarised): 68 s on 16 vCPUs (AMD EPYC).", "HSE06 DFPT permittivity and Born charges with their ground state (22 atoms, 30 k-points, further k-points of its own for the field's response, spin-polarised): 12 min on 32 vCPUs (AMD EPYC).", "PBEsol+U single point, 4 runs (22 atoms, spin-polarised): from 15 s (16 k-points, light settings) to 34 s (30 k-points) on 4 vCPUs (AMD EPYC), summing to 96 s.", "PBEsol+U single point (22 atoms, 128 k-points, spin-polarised): 37 s on 16 vCPUs (AMD EPYC).", "PBEsol+U search for the lowest filling of the orbitals, 2 runs (22 atoms, spin-polarised, light settings): 20 s (12 k-points) and 22 s (8 k-points) on 4 vCPUs (AMD EPYC).", "PBEsol+U relaxation (22 atoms, 54 k-points, spin-polarised, 6 steps): 39 s on 16 vCPUs (AMD EPYC).", "PBEsol+U single point with band energies, 2 runs (22 atoms, 128 k-points, spin-polarised): 40 s (bands at 21 k-points) and 73 s (bands at 129 k-points) on 16 vCPUs (AMD EPYC).", "PBEsol+U DFPT Γ-point phonons, permittivity and Born charges with their ground state (22 atoms, 75 k-points, further k-points of its own for the field's response, spin-polarised): 3.1 min on 16 vCPUs (AMD EPYC).", "Together these used 31 vCPU-hours."]}}